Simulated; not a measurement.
{"film": "porous organosilicate glass (SiCOH) with two methyl groups to three Si", "guest": "Zn", "charge": "0", "method": "Plane-wave PAW DFT in our DFT code, at Γ, in fixed periodic cells with one added atom of the guest. Many starts were proposed by a learned potential, and r²SCAN found every structure here, with a cutoff of 330 eV, coarse grids and a held total spin. Energies are single points at those structures, with a free spin and the program's search for lower electronic states, in r²SCAN, r²SCAN+rVV10 and PBEsol at 570 eV, and in HSE06 and DD-PBE0 at 510 eV. (The cutoffs are smooth, and the program's warnings quote their upper ends, 10% higher.) Another method may prefer another site, spin or path than r²SCAN's. DD-PBE0 is PBE0 with 1/ε∞ of exact exchange, here 0.54. A full shell with a wide gap was tested for a magnetic state only in r²SCAN. There is no spin–orbit coupling, and no thermal or zero-point term. A cell's highest filled and lowest empty Kohn–Sham levels are given where they lie at the guest, shifted for its images, which can put them outside the gap.", "cells": "The film is modelled by 5 periodic cells, with no surface, which were chosen from 12 for a low energy and a wide gap. Each was built from chosen groups, with no dangling bond, by Wooten, Winer and Weaire's bond switching on our own rough springs, at a chosen 1.12 g/cm³ and around a pore about 1 nm wide, so its chemistry is assumed, and a deposited film has more defects. The learned potential PET-MAD-S 1.6 then relaxed each, with or without a brief anneal, and kept whichever of 50 or more local disturbances lowered it, and r²SCAN+rVV10 relaxed it to zero stress. This record uses 3 of them.", "check_against_measurements": "This film and charge haven't been checked. In the method's main check, which it missed, singly charged ions' barriers in SiO₂ and As₂Se₃ were about a quarter too low. Six looser comparisons were from 56% too low to 31% too high, and four disputed or doubtful measurements were missed by factors of 2 to 9.", "known_errors": "Cells' barriers scatter by a median 21% of their mean. A missed chain leaves a barrier too high, and a missed site too low. Searched twice as hard from another seed, 11 barriers under 2.8 eV moved by a mean of 7% (37% at worst). Higher ones are usually too high: 11 moved by a mean of 12% (39% at worst), mostly downwards. The RPA, at r²SCAN's structures, differed from 113 full shells' barriers by a mean of 4%, and VASP's r²SCAN from 14 barriers by 1%. In cells four times as large, 9 barriers at charge +1 moved by a mean of 1.4%, and 3 other saddles weren't found again. Real films have rarer and deeper traps, and other defects, than a few small cells do.", "film_alone": {"atoms_in_a_cell": {"Si": 27, "C": 18, "O": 45, "H": 54}, "density_g_per_cm3": 1.29, "r²SCAN_permittivity_at_Γ_as_a_median_of_three_cells": {"static": 2.59, "optical": 1.85}, "gap_at_Γ_eV": {"r²SCAN": 6.39, "r²SCAN+rVV10": 6.26, "PBEsol": 5.65, "HSE06": 7.02, "DD-PBE0": 10.24}}, "definitions": "A cell's barrier is the highest top on the lowest chain of hops found that takes the guest from its lowest site to a site at least 10 Å away, and counts from the lowest site. The search, in r²SCAN, pulled the guest from the low sites in many directions, ran elastic bands between some of them, converged the saddles that mattered, and relaxed to both sides of each. The other methods were run only at the first site and r²SCAN's one or two highest tops, so they can miss their own highest. It's that atom's own barrier, with no field and no other defect. The charge is the whole cell's, and the barrier has no correction for its images. The film's strain energy is that of its atoms as they stand, with the guest taken away, over the untouched film. Its lasting change compares the last site with the first, each emptied and relaxed. Two of the film's atoms count as bonded up to 0.33 Å over their covalent radii's sum, unless both are Si, Ge, B or P and they share two or more N, O or C neighbours. A bond is listed as broken or made only if their distance also changes by over 0.5 Å, and a metal's contacts with metals, Si or Ge aren't listed.", "this_charge's_mean_energy_over_the_stablest_at_mid-gap_eV": {"r²SCAN": 0.0, "HSE06": 0.0}, "mean_barrier_eV": {"r²SCAN": 0.08, "r²SCAN+rVV10": 0.1, "PBEsol": 0.04, "HSE06": 0.04, "DD-PBE0": 0.04}, "methods_spread_percent_of_r²SCAN's": 75, "methods_agree_on_the_cells'_order": true, "rates": {"about": "log₁₀ of the rate a second of such a move, from each method's mean barrier, with an assumed prefactor of 10¹³ a second, no field, and the film and the charge unchanged. An error of 0.2 eV is 1.5 powers of ten at 400 °C.", "100 °C": {"r²SCAN": 11.9, "r²SCAN+rVV10": 11.6, "PBEsol": 12.5, "HSE06": 12.5, "DD-PBE0": 12.5, "r²SCAN's_slowest_and_fastest_cells": [11.3, 12.7]}, "400 °C": {"r²SCAN": 12.4, "r²SCAN+rVV10": 12.3, "PBEsol": 12.7, "HSE06": 12.7, "DD-PBE0": 12.7, "r²SCAN's_slowest_and_fastest_cells": [12.1, 12.8]}}, "by_cell": {"cell 1": {"search": "132 pulls and 12 bands met 30 sites and 9 converged saddles, in 4,447 force calls, of which the last 3,685 gained little or nothing.", "barrier_eV": {"r²SCAN": 0.12, "r²SCAN+rVV10": 0.17, "PBEsol": 0.07, "HSE06": 0.05, "DD-PBE0": 0.06}, "r²SCAN": {"lowest_site": {"film's_bonds_changed": "none", "neighbours_Å": "none (the nearest is H at 3.06)", "guest's_Bader_charge_e": 0.06, "cell's_moment_μB": 0, "highest_filled_level": {"over_the_film's_valence_edge_eV": 1.84, "share_on_the_guest": 0.8}, "film's_strain_energy_eV": 0.01, "atoms_within_3.6_Å_of_the_guest_xyz": "H -0.48 -0.74 2.93; H -1.25 0.86 -2.76; H -0.16 2.97 -1.05; H -0.59 -2.81 -1.54; O 2.38 -2.22 -0.78; O 3.47 -0.20 0.40"}, "highest_top": {"distance_from_the_lowest_site_Å": 4.3, "film's_bonds_changed_since_then": "none", "neighbours_Å": "none (the nearest is H at 2.84)", "guest's_Bader_charge_e": 0.05, "cell's_moment_μB": 0, "highest_filled_level": {"over_the_film's_valence_edge_eV": 1.42, "share_on_the_guest": 0.8}, "lowest_empty_level": {"over_the_film's_valence_edge_eV": 6.3, "share_on_the_guest": 0.52}, "film's_strain_energy_eV": 0.03, "atoms_within_3.6_Å_of_the_guest_xyz": "H -2.33 0.33 -1.60; H 0.34 -1.44 2.50; H 1.54 1.26 -2.27; H 2.42 2.02 -0.94; H -1.34 -1.97 2.31; H 3.10 -1.69 0.61"}, "hops": [{"top_eV": 0.07, "neighbours_at_the_top_Å": "none (the nearest is H at 2.90)", "next_site_eV": 0.02, "neighbours_there_Å": "none (the nearest is H at 2.97)", "guest_moves_Å": 4.7, "film's_largest_move_Å": 0.4, "lesser_sites_passed": 1}, {"top_eV": 0.12, "neighbours_at_the_top_Å": "none (the nearest is H at 2.84)", "next_site_eV": 0.02, "neighbours_there_Å": "none (the nearest is H at 3.33)", "guest_moves_Å": 4.9, "film's_largest_move_Å": 0.3}, {"top_eV": 0.06, "neighbours_at_the_top_Å": "none (the nearest is H at 2.94)", "next_site_eV": 0.04, "neighbours_there_Å": "none (the nearest is H at 2.95)", "guest_moves_Å": 4.7, "film's_largest_move_Å": 0.2, "lesser_sites_passed": 2}], "film's_bonds_changed_at_the_end": "none", "lasting_change_in_the_film_eV": 0.0}}, "cell 2": {"search": "167 pulls and 12 bands met 29 sites and 5 converged saddles, in 4,483 force calls, of which the last 3,551 gained little or nothing.", "barrier_eV": {"r²SCAN": 0.08, "r²SCAN+rVV10": 0.1, "PBEsol": 0.03, "HSE06": 0.05, "DD-PBE0": 0.06}, "r²SCAN": {"lowest_site": {"film's_bonds_changed": "none", "neighbours_Å": "none (the nearest is H at 3.37)", "guest's_Bader_charge_e": 0.05, "cell's_moment_μB": 0, "highest_filled_level": {"over_the_film's_valence_edge_eV": 1.77, "share_on_the_guest": 0.86}, "film's_strain_energy_eV": 0.0, "atoms_within_3.6_Å_of_the_guest_xyz": "H 0.67 0.69 3.23; H 1.68 0.67 -3.02"}, "highest_top": {"distance_from_the_lowest_site_Å": 7.3, "film's_bonds_changed_since_then": "none", "neighbours_Å": "none (the nearest is H at 2.92)", "guest's_Bader_charge_e": 0.04, "cell's_moment_μB": 0, "highest_filled_level": {"over_the_film's_valence_edge_eV": 1.32, "share_on_the_guest": 0.82}, "film's_strain_energy_eV": 0.01, "atoms_within_3.6_Å_of_the_guest_xyz": "H -0.82 -1.77 -2.18; H 0.56 -0.54 2.87; H -1.46 2.73 -0.92; H -0.14 3.53 -0.05; H -2.49 0.19 -2.51; H 0.36 -1.16 -3.35"}, "hops": [{"top_eV": 0.08, "neighbours_at_the_top_Å": "none (the nearest is H at 2.92)", "next_site_eV": 0.06, "neighbours_there_Å": "none (the nearest is H at 3.06)", "guest_moves_Å": 10.4, "film's_largest_move_Å": 0.1, "lesser_sites_passed": 4}], "film's_bonds_changed_at_the_end": "none", "lasting_change_in_the_film_eV": 0.0}}, "cell 3": {"search": "183 pulls and 15 bands met 50 sites and 3 converged saddles, in 4,878 force calls, until nothing was left to try.", "barrier_eV": {"r²SCAN": 0.02, "r²SCAN+rVV10": 0.03, "PBEsol": 0.01, "HSE06": 0.01, "DD-PBE0": 0.0}, "r²SCAN": {"lowest_site": {"film's_bonds_changed": "none", "neighbours_Å": "none (the nearest is O at 3.45)", "guest's_Bader_charge_e": 0.04, "cell's_moment_μB": 0, "highest_filled_level": {"over_the_film's_valence_edge_eV": 1.76, "share_on_the_guest": 0.89}, "film's_strain_energy_eV": 0.0, "atoms_within_3.6_Å_of_the_guest_xyz": "O -0.54 2.46 2.36; H 2.47 -1.26 2.13; O -2.79 1.35 1.66"}, "highest_top": {"distance_from_the_lowest_site_Å": 3.8, "film's_bonds_changed_since_then": "none", "neighbours_Å": "none (the nearest is H at 3.39)", "guest's_Bader_charge_e": 0.03, "cell's_moment_μB": 0, "highest_filled_level": {"over_the_film's_valence_edge_eV": 1.56, "share_on_the_guest": 0.9}, "film's_strain_energy_eV": 0.0, "atoms_within_3.6_Å_of_the_guest_xyz": "H -0.99 -3.24 0.06; O -1.76 1.83 2.44"}, "hops": [{"top_eV": 0.02, "top_is": "a site with next to no barrier beside it", "neighbours_at_the_top_Å": "none (the nearest is H at 3.39)", "next_site_eV": 0.01, "neighbours_there_Å": "none (the nearest is H at 3.13)", "guest_moves_Å": 10.1, "film's_largest_move_Å": 0.1, "lesser_sites_passed": 2}], "film's_bonds_changed_at_the_end": "none", "lasting_change_in_the_film_eV": 0.0}}}, "run_times": ["further relaxations at one charge, in r²SCAN at the searches' cutoff, in our DFT code, 3 runs (145 atoms): 598 to 3,204 s each on 8 vCPUs (AMD EPYC, AMD EPYC 9755, Intel Xeon).", "a stretch of the search for hops, in r²SCAN at the searches' cutoff, in our DFT code, 5 runs (145 atoms): 2,242 to 7,373 s each on 16 vCPUs (AMD EPYC, Intel Xeon).", "single points in r²SCAN, with the search for lower states, in our DFT code, 6 runs (144 to 145 atoms): 110 to 292 s each on 8 vCPUs (AMD EPYC, AMD EPYC 9755, Intel Xeon).", "single points in r²SCAN, then r²SCAN+rVV10, then PBEsol, with the search for lower states, in our DFT code, 7 runs (145 atoms): 91 to 168 s each on 8 vCPUs (AMD EPYC, Intel Xeon).", "single points in HSE06, then DD-PBE0, with the search for lower states, in our DFT code, 5 runs (145 atoms): 180 to 333 s each on 16 vCPUs (AMD EPYC, Intel Xeon).", "relaxations of the film with the guest taken out, in r²SCAN at the searches' cutoff, in our DFT code, 3 runs (144 atoms): 69 to 178 s each on 4 vCPUs (Intel Xeon).", "single points in HSE06, then DD-PBE0, with the search for lower states, in our DFT code, 2 runs (145 atoms): 18 to 19 s each on one H100."]}